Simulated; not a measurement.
{"formula": "Mn3Si3O10", "space_group": "C2/c", "property": "electric field gradients and quadrupole couplings", "method": {"name": "r²SCAN+U (U = 1.7 eV on Mn)", "program": "dft", "known_error": "In our tests on 74 crystals, none a known magnet or with a U, 83 quadrupole couplings lay typically 10% from the measured ones, but small ones can be far off, and in four salts with nearly degenerate d orbitals Fe's Mössbauer splittings were mostly 1.6 to 3 times too large."}, "notes": ["The gradients are for atoms at rest. Vzz is the tensor's principal value of largest size. A coupling is the size of eQVzz/h, for the isotope's tabulated quadrupole moment Q (Stone, IAEA, INDC(NDS)-0833, 2021). A site's number counts its element's sites in the structure's order.", "The remaining notes are on the crystal's structure and ground state.", "In our tests on oxides of divalent Mn or Ni, the gap in r²SCAN with a U was mostly too narrow, by up to 1.8 eV.", "r²SCAN+U can choose the wrong magnetic order, or give one to a crystal that really has none."], "caution": "Some of these results are doubtful; see the notes after them.", "structure": {"cell": {"a": 15.333, "b": 4.897, "c": 10.041, "beta": 93.13}, "sites": [["Mn", "4c", 0.25, 0.25, 0], ["Mn", "8f", 0.1543, 0.2196, 0.2697], ["Si", "4e", 0, 0.8058, 0.25], ["Si", "8f", 0.1424, 0.3026, 0.585], ["O", "8f", 0.0499, 0.3934, 0.6458], ["O", "8f", 0.0734, 0.0175, 0.8325], ["O", "8f", 0.1572, 0.0236, 0.1038], ["O", "8f", 0.159, 0.4104, 0.4358], ["O", "8f", 0.2161, 0.484, 0.6752]], "relaxed_in": "r²SCAN+U (U = 1.7 eV on Mn)", "starting_structure": "a calculated one from the Materials Project"}, "values": {"sites": {"Mn1": {"Vzz_1e21_V_per_m2": 6.88, "asymmetry": 0.56, "Vzz_axis": "at 81° to its shortest bond (to O)", "isotope": "55Mn", "quadrupole_coupling_size_MHz": 54.9, "highest_NQR_line_MHz": 15.6}, "Mn2": {"Vzz_1e21_V_per_m2": 2.29, "asymmetry": 0.75, "isotope": "55Mn", "quadrupole_coupling_size_MHz": 18.3, "highest_NQR_line_MHz": 5.04}, "Si1": {"Vzz_1e21_V_per_m2": -2.47, "asymmetry": 0.32}, "Si2": {"Vzz_1e21_V_per_m2": 2.05, "asymmetry": 0.82}, "O1": {"Vzz_1e21_V_per_m2": 7.33, "asymmetry": 0.5, "isotope": "17O", "quadrupole_coupling_size_MHz": 4.54, "highest_NQR_line_MHz": 1.3}, "O2": {"Vzz_1e21_V_per_m2": 7.76, "asymmetry": 0.39, "isotope": "17O", "quadrupole_coupling_size_MHz": 4.8, "highest_NQR_line_MHz": 1.4}, "O3": {"Vzz_1e21_V_per_m2": -6.44, "asymmetry": 0.95, "isotope": "17O", "quadrupole_coupling_size_MHz": 3.99, "highest_NQR_line_MHz": 1.06}, "O4": {"Vzz_1e21_V_per_m2": 6.1, "asymmetry": 0.89, "isotope": "17O", "quadrupole_coupling_size_MHz": 3.78, "highest_NQR_line_MHz": 1.02}, "O5": {"Vzz_1e21_V_per_m2": -4.28, "asymmetry": 0.65, "isotope": "17O", "quadrupole_coupling_size_MHz": 2.65, "highest_NQR_line_MHz": 0.743}}}, "ground_state": {"method": "r²SCAN+U", "program": "dft", "energy_above_hull_meV_per_atom": 71, "magnetic_order": "antiferromagnetic", "kind_of_order_is_decided_in_this_method": false}, "notes_on_the_results": {"notes": ["By Löwdin's projections, Mn1's d orbitals hold 5.20 electrons, and dxy + dx²−y² − (dxz + dyz)/2 − dz² is +0.05, with z along the axis of Vzz; Mn2's d orbitals hold 5.00 electrons, and dxy + dx²−y² − (dxz + dyz)/2 − dz² is −0.37, with z along the axis of Vzz. These counts move charge from anions to cations, so they compare only between sites with like neighbours, and to about 0.03 electron. A positive imbalance makes Vzz more positive, but uneven p orbitals, which aren't counted, often outweigh it.", "The gradients are those of the magnetic state, whose order, uneven filling of the orbitals or slight distortion can give a site a gradient or an asymmetry that the structure's symmetry forbids. Where it makes a site's atoms differ, the largest is given. Vzz runs from −6.44 to +6.30 at O3. An NQR line leaves out the hyperfine field of that order, which would split it.", "Where the asymmetry is near 1, Vzz's sign and axis say little.", "The remaining notes are on the crystal's structure and ground state.", "The magnetic order is undecided, since the lowest states are too close to rank with confidence.", "The gap depends on the order: in r²SCAN+U and on the same k-points, another state, with a net moment of 5.0 μB per formula unit, has a gap that is 0.06 eV narrower.", "The electrons with a U may settle in several states, and this is the lowest that a search found in this cell."]}, "run_times": {"this_property": ["r²SCAN+U single point with electric field gradients (32 atoms, 108 k-points, spin-polarised): 1.8 min on 16 vCPUs (AMD EPYC).", "r²SCAN+U single point (32 atoms, 108 k-points, spin-polarised): 2.5 min on 16 vCPUs (AMD EPYC).", "Together these used 69 vCPU-minutes."]}}